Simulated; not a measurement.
{"formula": "Ca2Pt8P", "space_group": "Amm2", "property": "plasma frequency and Fermi velocity", "method": {"name": "r²SCAN", "program": "The DFT code and BoltzTraP2 26.3.1", "known_error": "In our tests on 28 metals, its plasma frequencies missed the measured ones by 13% in the median and were mostly too high, most of all in the magnets Fe and FeSn, at 1.7 and 2.6 times the measured."}, "notes": ["BoltzTraP2 interpolated the bands from 1243 irreducible k-points. The sums over the Fermi surface are at 300 K, without spin–orbit coupling. The plasma frequency is Drude's, unscreened. All electrons are taken to have one mean free path λ, which isn't calculated. Correlations that make electrons heavier are left out."], "structure": {"cell": {"a": 4.245, "b": 17.352, "c": 5.377}, "sites": [["Ca", "4d", 0, 0.1219, 0], ["Pt", "2a", 0, 0, 0.4884], ["Pt", "2b", 0.5, 0, 0.8659], ["Pt", "4d", 0, 0.2007, 0.5015], ["Pt", "4e", 0.5, 0.1095, 0.4965], ["Pt", "4e", 0.5, 0.2479, 0.757], ["P", "2b", 0.5, 0, 0.2708]], "relaxed_in": "r²SCAN", "starting_structure": "a calculated one, made by putting other elements into a structure from the Materials Project or the Crystallography Open Database and relaxing it with the learned potential PET-OMat"}, "values": {"plasma_frequency_eV": 3.7, "rms_fermi_velocity_1e5_m_per_s": 4.87, "resistivity_times_mean_free_path_1e-16_ohm_m2": 18.6, "lowest_plasma_frequency_eV": 2.65, "highest_plasma_frequency_eV": 4.76, "resistivity_times_mean_free_path_along_best_axis_1e-16_ohm_m2": 11.5, "resistivity_times_mean_free_path_along_worst_axis_1e-16_ohm_m2": 37.0}, "ground_state": {"method": "r²SCAN", "program": "dft", "energy_above_hull_meV_per_atom": 0, "magnetic_order": "none"}, "notes_on_the_results": {"notes": ["The plasma frequency is 4.76 eV along a, 3.36 along c and 2.65 along b, with a root mean square of 3.70. On their own k-mesh, these sums have 0.40 states per eV and atom at the Fermi level.", "The resistivity times λ is 11.5 × 10⁻¹⁶ Ω m² along a, 21.1 along c and 37.0 along b, with a harmonic mean of 18.6."]}, "run_times": {"this_property": ["r²SCAN single point with band energies, 8 runs (11 atoms, 240 k-points): from 15 s (bands at 79 k-points) to 37 s (bands at 320 k-points) on 16 vCPUs (AMD EPYC), summing to 3.9 min.", "BoltzTraP2, band interpolation and Boltzmann transport, 4 runs (11 atoms, 5 bands): from 4 s (79 irreducible k-points) to 12 s (1,243 irreducible k-points) on 4 vCPUs (AMD EPYC), summing to 28 s.", "Together these used 64 vCPU-minutes."]}}